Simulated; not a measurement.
{"formula": "HfIrAs", "space_group": "F-43m", "property": "band gap", "method": {"name": "HSE06, without phonons or spin–orbit coupling, but for the values that name the coupling", "program": "dft", "known_error": "In our tests on nine compounds of Pd, Pt or Ir without moments, none an oxide, fluoride or chloride, HSE06 missed the measured gap by 0.3 eV on average, either way."}, "notes": ["In our tests on eight semiconductors of Ru or Ir, HSE06's gaps were 0.3 eV wider than measured on average, and r²SCAN's were the nearer in six.", "The change that spin–orbit coupling makes to the gap is from HSE06 made self-consistent with it."], "caution": "Some of these results are doubtful; see the notes after them.", "structure": {"cell": {"a": 6.098}, "sites": [["Hf", "4a", 0, 0, 0], ["Ir", "4c", 0.25, 0.25, 0.25], ["As", "4b", 0.5, 0.5, 0.5]], "relaxed_in": "r²SCAN", "starting_structure": "a calculated one from the Alexandria database"}, "values": {"band_gap_eV": 0.15, "gap_type": "direct", "valence_top_at": "Γ", "conduction_bottom_at": "Γ", "least_direct_gap_eV": 0.15, "band_gap_with_spin_orbit_eV": 0.0}, "ground_state": {"method": "r²SCAN", "program": "dft", "energy_above_hull_meV_per_atom": 0, "band_gap_eV": 0.0, "band_gap_with_spin_orbit_eV": 0.0, "magnetic_order": "none"}, "notes_on_the_results": {"notes": ["With the coupling, any gap is under 0.05 eV.", "The remaining notes are on the crystal's structure and ground state.", "The ground state's bands, in r²SCAN, touch or overlap only slightly, and that functional can close a real gap."]}, "run_times": {"this_property": ["HSE06 single point with band energies, 4 runs (3 atoms, 7×7×7 k-mesh, bands at 2 k-points): 14 to 17 s each on 16 vCPUs (AMD EPYC), summing to 62 s.", "HSE06+SOC single point (3 atoms, 7×7×7 k-mesh): 53 s on 16 vCPUs (AMD EPYC).", "Together these used 31 vCPU-minutes."]}}